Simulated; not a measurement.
{"formula": "CsYHgSe3", "space_group": "Cmcm", "property": "the gap and the moments in a hybrid functional", "method": {"name": "a hybrid functional, starting from the crystal as relaxed in r²SCAN+rVV10", "program": "dft", "settings": {"hybrid": "r2SCANh"}, "run_in": "r²SCANh", "as_run": ["The DFT code calculated the crystal as relaxed in r²SCAN+rVV10, with no atom moved, in r²SCANh, which has 10% exact exchange at every range, with the rest of exchange and correlation from r²SCAN."], "in_general": "Bands and any moments are made self-consistent in the hybrid from the ground state's magnetic order, with atoms held and without spin–orbit coupling. The less a crystal screens, the more exact exchange it needs. In our tests against 125 nonmagnetic solids' measured gaps, HSE06 was mostly nearer where PBE0 gave under 5 eV, which averaged 0.5 too wide. PBE0 was nearer above. Beyond 6.5 eV both fell short. The DFT code gives the levels and the moments, and our own scripts find the band edges among them."}, "notes": ["The DFT code calculated the crystal as relaxed in r²SCAN+rVV10, with no atom moved, in r²SCANh, which has 10% exact exchange at every range, with the rest of exchange and correlation from r²SCAN."], "values": {"band_gap_by_r²SCANh_in_eV": 2.42}, "structure": {"cell": {"a": 4.237, "b": 15.836, "c": 11.044}, "sites": [["Cs", "4c", 0, 0.2563, 0.25], ["Y", "4a", 0, 0, 0], ["Hg", "4c", 0, 0.549, 0.25], ["Se", "4c", 0, 0.9401, 0.25], ["Se", "8f", 0, 0.3777, 0.5401]], "relaxed_in": "r²SCAN+rVV10", "starting_structure": "a measured one from the Crystallography Open Database"}, "notes_on_the_results": {"notes": ["Band gap (r²SCANh): 2.42 eV, direct, at Γ. r²SCAN+rVV10's own gap is 1.84 eV, and direct."]}, "run_times": {"this_calculation": ["r²SCANh single point with band energies (12 atoms, 24 k-points, bands at 2 k-points): 20 s on 16 vCPUs (AMD EPYC)."]}}